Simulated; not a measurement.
{"formula": "GaGeF5", "space_group": "Immm", "property": "orbital make-up of the electronic states", "method": {"name": "r²SCAN, with Löwdin's projections of the states", "program": "our DFT code", "known_error": "In our tests on 61 crystals, our DFT code and VASP agreed within 0.05 eV on a centre and 1 point on a share nine times in ten, but another choice of orbitals often changes a share by 10 to 60% of itself, and typically moves a centre by 0.1 eV, or by 0.3 for an early metal's d and 0.7 for a metal's p."}, "notes": ["Our DFT code projects the states on free atoms' orbitals, made orthogonal by Löwdin's method, and our own script averages over energy, so counts and shares are approximate.", "A shell's centre is the mean energy of the middle 80% of its filled states, over all its element's atoms, and its marks are the means around their 10% and 90% points. Its count includes its share of the bonds, so a formally empty shell has one too.", "What a shell has below the lowest energy that is counted, as in the 2s bands of N, O and F, is left out, so its count can be short.", "Energies are from the valence-band top, and states are counted down to −12 eV, or −17 for Ga 4s and Ge 4s. A shell may have gaps between its marks, so its centre is a mean and needn't be a level. Weight in a distant band can pull a mark far out, and the centre too.", "The shares of the highest filled and the lowest empty state are means over any states that are degenerate with them. Those within 0.3 eV can differ, since a flatter band nearby can outweigh that state.", "The rest of the states lies in shells that aren't named, such as most elements' outer s, or in no orbital, as between the atoms.", "The remaining notes are on the crystal's structure and ground state.", "The gap of a halide in r²SCAN is typically 25 to 35% too narrow, by our tests."], "structure": {"cell": {"a": 3.815, "b": 6.523, "c": 7.962}, "sites": [["Ga", "2a", 0, 0, 0], ["Ge", "2c", 0.5, 0.5, 0], ["F", "2b", 0, 0.5, 0.5], ["F", "4g", 0, 0.2915, 0], ["F", "4i", 0, 0, 0.2342]], "relaxed_in": "r²SCAN", "starting_structure": "a calculated one from the Alexandria database"}, "values": {"filled_shells": {"Ga 4s": {"electrons_per_atom": 0.4, "centre_eV": -7.4, "lower_mark_eV": -8.4, "upper_mark_eV": -4.1}, "Ga 4p": {"electrons_per_atom": 0.6, "centre_eV": -5.14, "lower_mark_eV": -6.7, "upper_mark_eV": -2.9}, "Ge 4s": {"electrons_per_atom": 1.9, "centre_eV": -4.22, "lower_mark_eV": -8.1, "upper_mark_eV": -0.2}, "Ge 4p": {"electrons_per_atom": 0.7, "centre_eV": -4.75, "lower_mark_eV": -6.1, "upper_mark_eV": -3.5}, "F 2p": {"electrons_per_atom": 5.6, "centre_eV": -3.78, "lower_mark_eV": -6.3, "upper_mark_eV": -2.5}}, "shares_within_0.3_eV_of_the_valence_band_top_percent": {"F 2p": 51, "Ge 4s": 45, "Ga 4p": 1, "Ga 4s": 1, "the rest": 3}, "shares_within_0.3_eV_of_the_conduction_band_bottom_percent": {"Ge 4p": 79, "F 2p": 6, "Ga 4s": 6, "the rest": 9}, "shares_of_the_highest_filled_state_percent": {"F 2p": 53, "Ge 4s": 44, "Ga 4s": 1, "the rest": 2}, "shares_of_the_lowest_empty_state_percent": {"Ge 4p": 77, "Ga 4s": 8, "F 2p": 5, "the rest": 11}}, "ground_state": {"method": "r²SCAN", "program": "our DFT code", "energy_above_hull_meV_per_atom": 119, "magnetic_order": "none"}, "run_times": {"this_property": ["Our DFT code, r²SCAN single point with density of states (7 atoms, 8×8×8 k-mesh, 17×17×17 k-mesh for the density of states): 12 s on 16 vCPUs (AMD EPYC)."]}}